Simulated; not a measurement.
{"formula": "Mn3Te8", "space_group": "R-3", "property": "plasma frequency and Fermi velocity", "method": {"name": "r²SCAN+rVV10", "program": "The DFT code and BoltzTraP2 26.3.1", "known_error": "In our tests on 28 metals, its plasma frequencies missed the measured ones by 13% in the median and were mostly too high, most of all in the magnets Fe and FeSn, at 1.7 and 2.6 times the measured."}, "notes": ["BoltzTraP2 interpolated the bands from 926 irreducible k-points. The sums over the Fermi surface are at 300 K, without spin–orbit coupling. The plasma frequency is Drude's, unscreened. All electrons are taken to have one mean free path λ, which isn't calculated. Correlations that make electrons heavier are left out.", "These are the figures of the magnetic order that is given, and can change much with that order.", "The remaining notes are on the crystal's structure and ground state.", "r²SCAN+rVV10 can give a metal moments that are too large, or that the real one lacks, and can choose the wrong order."], "structure": {"cell": {"a": 9.706, "c": 11.46}, "sites": [["Mn", "9d", 0.5, 0, 0.5], ["Te", "6c", 0, 0, 0.1205], ["Te", "18f", -0.0131, 0.2398, 0.623]], "relaxed_in": "r²SCAN+rVV10", "starting_structure": "a calculated one from the Alexandria database"}, "values": {"plasma_frequency_eV": 2.18, "rms_fermi_velocity_1e5_m_per_s": 3.66, "resistivity_times_mean_free_path_1e-16_ohm_m2": 41.5, "lowest_plasma_frequency_eV": 2.16, "highest_plasma_frequency_eV": 2.18, "resistivity_times_mean_free_path_along_best_axis_1e-16_ohm_m2": 41.3, "resistivity_times_mean_free_path_along_worst_axis_1e-16_ohm_m2": 41.8, "spin_polarisation_of_current_percent": 100}, "ground_state": {"method": "r²SCAN+rVV10", "program": "dft", "energy_above_hull_meV_per_atom": 40, "magnetic_order": "ferromagnetic"}, "notes_on_the_results": {"notes": ["The plasma frequency is 2.18 eV in the ab plane and 2.16 along c, with a root mean square of 2.18.", "The resistivity times λ is 41.3 × 10⁻¹⁶ Ω m² in the ab plane and 41.8 along c, with a harmonic mean of 41.5.", "The mean plasma frequency is 2.18 eV for the majority spin and 0.00 eV for the minority spin, which add in squares. In these sums the two spins have 0.38 and 0.00 states per eV and atom. With one relaxation time, the current's spin polarisation is 100%, in favour of the majority spin."]}, "run_times": {"this_property": ["r²SCAN+rVV10 single point with band energies, 8 runs (11 atoms, 432 k-points, spin-polarised): from 19 s (bands at 46 k-points) to 2.4 min (bands at 463 k-points) on 16 vCPUs, summing to 11 min.", "BoltzTraP2, band interpolation and Boltzmann transport, 4 runs (11 atoms, 6 bands): from 3 s (46 irreducible k-points) to 7 s (926 irreducible k-points) on 4 vCPUs (AMD EPYC), summing to 19 s.", "Together these used 2.9 vCPU-hours."]}}